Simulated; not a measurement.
{"formula": "Gd2V2O7", "space_group": "P-1", "property": "lattice thermal conductivity", "of": {"temperature_K": 300}, "method": {"name": "harmonic phonons by finite displacements in r²SCAN+U", "program": "Our DFT code for the forces and phonopy 4.13 for the interpolation, with our own scripts for the force constants and sums", "known_error": "In our tests of r²SCAN, 11 of 136 crystals with a measured structure had an imaginary mode, and in 7 crystals whose lowest mode was at 20i to 73i cm⁻¹, VASP's lay within 9 cm⁻¹ of it."}, "notes": ["Its magnetic state has less symmetry than its space group, as has any distortion that comes with it, which can split modes, and where it makes two kinds of one named point, the softer is listed.", "Wavevectors q are in the reciprocal axes of the conventional cell.", "The remaining notes are on the crystal's structure and ground state.", "In our tests on oxides, the gap in r²SCAN with a U missed measured ones by 0.5 eV on average, and was about as often too wide as too narrow.", "r²SCAN+U can choose the wrong magnetic order, or give one to a crystal that really has none."], "caution": "Some of these results are doubtful; see the notes after them.", "structure": {"cell": {"a": 6.733, "b": 6.869, "c": 6.933, "alpha": 87.02, "beta": 63.43, "gamma": 85.34}, "sites": [["Gd", "2i", 0.2224, 0.4093, 0.2227], ["Gd", "2i", 0.2437, 0.8452, 0.828], ["V", "2i", 0.2242, 0.9274, 0.3469], ["V", "2i", 0.3111, 0.3368, 0.7076], ["O", "2i", 0.0195, 0.8854, 0.6382], ["O", "2i", 0.1408, 0.1819, 0.9313], ["O", "2i", 0.1528, 0.4633, 0.5912], ["O", "2i", 0.2327, 0.7594, 0.1743], ["O", "2i", 0.3791, 0.5154, 0.8524], ["O", "2i", 0.403, 0.1312, 0.236], ["O", "2i", 0.4451, 0.8099, 0.445]], "relaxed_in": "r²SCAN+U (U = 1 eV on V)", "starting_structure": "a calculated one from the Alexandria database"}, "values": {"conductivity_W_per_m_K": null}, "ground_state": {"method": "r²SCAN+U", "program": "our DFT code", "energy_above_hull_meV_per_atom": 80, "magnetic_order": "ferrimagnetic", "kind_of_order_is_decided_in_this_method": false}, "notes_on_the_results": {"notes": ["No conductivity was calculated, since the Boltzmann equation needs every phonon to be real.", "There are imaginary modes at 2 of the 8 wavevectors that were calculated. The lowest calculated mode is 38i cm⁻¹ at q = (1/2, 0, 0). It has 69% of its kinetic energy on Gd and 23% on O. O moves furthest. So the crystal would distort at 0 K, unless zero-point motion prevents it. Heat can make such a structure stable, which harmonic phonons can't show.", "The remaining notes are on the crystal's structure and ground state.", "Another structure of this formula, one from the Materials Project in space group Fd-3m, lies 18 meV per atom below the crystal.", "The magnetic order is undecided, since the lowest states are too close to rank with confidence.", "The gap depends on the order: in r²SCAN+U and on the same k-points, another state, with opposed spins and no net moment, has a gap that is 0.12 eV wider."]}, "run_times": {"this_property": ["Our DFT code, r²SCAN+U single point, 595 runs (spin-polarised): from 52 s (22 atoms, 144 k-points) to 5.8 min (44 atoms, 72 k-points) on 16 vCPUs, summing to 26 h.", "Our DFT code, PBEsol+U single point, 5 runs (22 atoms, spin-polarised): from 31 s to 49 s (both of those: 36 k-points) on 4 vCPUs, summing to 3.2 min.", "Our DFT code, PBEsol+U single point, 2 runs (22 atoms, spin-polarised): 10 s (3×3×3 k-mesh, light settings) and 50 s (180 k-points) on 16 vCPUs.", "Our DFT code, PBEsol+U search for the lowest filling of the orbitals, 3 runs (22 atoms, 12 k-points, spin-polarised, light settings): 1.7 to 6.0 min each on 4 vCPUs, summing to 11 min.", "Our DFT code, PBEsol+U relaxation (22 atoms, 36 k-points, spin-polarised, 11 steps): 8 s on one H100 GPU.", "Our DFT code, PBEsol+U relaxation (22 atoms, 36 k-points, spin-polarised, 5 steps): 17 s on 16 vCPUs (AMD EPYC).", "Our DFT code, PBEsol+U single point with band energies, 2 runs (22 atoms, 180 k-points, spin-polarised): 5 s (bands at 22 k-points) and 6 s (bands at 124 k-points) on one H100 GPU.", "Our DFT code, PBEsol+U DFPT permittivity and Born charges with their ground state (22 atoms, 120 k-points, further k-points of its own for the field's response, spin-polarised): 5.3 min on 16 vCPUs (Intel Xeon).", "phonopy, phonon spectrum and thermal properties from given force constants (22 atoms): 12 s on 4 vCPUs (AMD EPYC).", "phonopy, phonon density of states from given force constants (22 atoms): 5 s on 4 vCPUs (AMD EPYC).", "Together these used 418 vCPU-hours and 20 s of an H100."]}}